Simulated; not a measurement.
{"formula": "C3H8ClNO4", "space_group": "P2_1/c", "property": "effective masses", "method": {"name": "r²SCAN+rVV10 without spin–orbit coupling or phonons, as the bare bands' conductivity masses, averaged over each edge's carriers at 300 K", "program": "The DFT code and BoltzTraP2 26.3.1"}, "notes": ["A carrier's mass is the harmonic mean over directions.", "The distance to the next band is the least at one k-point, among the states within 0.1 eV of the edge.", "Values are capped at 50 mₑ. A heavier mass is only rough, and the interpolation's noise can make it far too light.", "Coordinates of k are in the reciprocal axes of the conventional cell.", "The remaining notes are on the crystal's structure and ground state.", "In a crystal of molecules, the gap in r²SCAN+rVV10 was typically 35 to 45% narrower than by G₀W₀ in our tests."], "caution": "Some of these results are doubtful; see the notes after them.", "values": {"electron_mass_mₑ": 1.3, "electron_masses_by_direction_mₑ": {"at 3° from c": 0.88, "at 3° from the normal to the bc plane": 1.6, "along b": 1.8}, "electron_density_of_states_mass_mₑ": 1.3, "effective_density_of_conduction_states_at_300_K_per_cm3": 3.8e+19, "conduction_bottom_at": "Γ", "distance_to_the_next_conduction_band_eV": 0.37, "hole_mass_mₑ": 9.4, "hole_masses_by_direction_mₑ": {"at 3° from c": 5.3, "along b": 8.4, "at 3° from the normal to the bc plane": "over 50"}, "hole_density_of_states_mass_mₑ": 13, "effective_density_of_valence_states_at_300_K_per_cm3": 1.2e+21, "valence_top_at": "zone-boundary point k = (0.5, 0.5, 0)", "distance_to_the_next_valence_band_eV": 0.0}, "structure": {"cell": {"a": 8.019, "b": 7.972, "c": 9.528, "beta": 100.31}, "sites": [["C", "4e", 0.0776, 0.227, 0.3168], ["C", "4e", 0.1158, 0.1602, 0.6996], ["C", "4e", 0.1473, 0.1558, 0.1947], ["H", "4e", 0.0532, 0.6992, 0.1784], ["H", "4e", 0.0115, 0.1108, 0.6228], ["H", "4e", 0.0678, 0.0786, 0.1169], ["H", "4e", 0.1622, 0.2335, 0.4187], ["H", "4e", 0.2245, 0.0778, 0.7244], ["H", "4e", 0.334, 0.5251, 0.7513], ["H", "4e", 0.3763, 0.1105, 0.1298], ["H", "4e", 0.3967, 0.1692, 0.2998], ["O", "4e", 0.2233, 0.6363, 0.495], ["O", "4e", 0.3228, 0.5828, 0.0183], ["O", "4e", 0.3541, 0.7434, 0.8154], ["O", "4e", 0.4816, 0.1906, 0.9597], ["N", "4e", 0.3249, 0.099, 0.2205], ["Cl", "4e", 0.3523, 0.7514, 0.4682]], "relaxed_in": "r²SCAN+rVV10", "starting_structure": "a measured one from the Crystallography Open Database"}, "ground_state": {"method": "r²SCAN+rVV10", "program": "dft", "energy_above_hull_meV_per_atom": 662, "magnetic_order": "none"}, "notes_on_the_results": {"notes": ["Holes, whose edge lies at the zone-boundary point k = (0.5, 0.5, 0): 5.33 mₑ at 3° from c, 8.42 along b and 79 at 3° from the normal to the bc plane, with a harmonic mean of 9.40. Their density-of-states mass, with all bands and valleys, is 12.9 mₑ. Two bands meet at the edge, to within 5 meV.", "The remaining notes are on the crystal's structure and ground state.", "Its volume ends 9% smaller than in the measured structure from which it began. The calculation leaves out thermal and zero-point expansion."], "on_the_method": {"known_error": "We have no test on crystals of molecules or on bands as narrow as its holes', whose masses depend strongly on the functional, and whose real carriers often hop as small polarons."}}, "run_times": {"this_property": ["r²SCAN+rVV10 single point with band energies, 6 runs (68 atoms, 3×3×3 k-mesh): from 9 s (bands at 1 k-point) to 2.9 min (bands at 320 k-points) on 16 vCPUs (Intel Xeon), summing to 7.5 min.", "BoltzTraP2, band interpolation and Boltzmann transport (68 atoms, 18 bands, 473 irreducible k-points): 7 s on 4 vCPUs (AMD EPYC).", "Together these used 2.0 vCPU-hours."]}}